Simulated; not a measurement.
{"formula": "Rb2WBr6", "space_group": "C2/m", "property": "magnetic ordering temperature, exchange couplings and magnons", "method": {"name": "r²SCAN+U+rVV10 (U = 3 eV on W) fit to collinear orders' energies, with a classical Monte Carlo", "program": "The DFT code and UppASD 6.0.2", "known_error": "On oxides and fluorides with a U it was mostly too low, and came within a quarter of the measured ordering temperature for 7 of 9 in our first test but only 1 of 11 in a second, where it gave 0.1 to 2 times the measured one, and it was far too high for a ferromagnetic iodide."}, "notes": ["The couplings are from the energies of collinear orders, with the relaxed crystal held. 13 runs were made, in cells of up to 36 atoms. The k-meshes have 32 to 60 points.", "The magnons are from linear spin-wave theory without anisotropy.", "The Curie–Weiss temperature is much rougher than an ordering temperature, and can have the wrong sign where couplings compete.", "A coupling's neighbours are the number of such pairs that an atom of its first site has, on average.", "With the same couplings, quantum spins S would have mean-field and Curie–Weiss temperatures (S + 1)/S times as large as these classical ones.", "With a U the couplings and magnons may still be too strong. Classical spins order too low, which can hide that in the temperature.", "The values leave out spin–orbit coupling.", "The remaining notes are on the crystal's structure and ground state.", "The magnetic orders were compared without spin–orbit coupling, which is strong on W, and can change which is lowest.", "r²SCAN+U+rVV10 can choose the wrong magnetic order, or give one to a crystal that really has none.", "With a U, an order of the d orbitals can distort a crystal far more than it really does."], "caution": "The crystal's structure or ground state is in some doubt; see the notes after the results.", "values": {"neel_temperature_K": 5.9, "mean_field_temperature_K": 9.0, "curie_weiss_temperature_K": -9.0, "model_keeps_the_order": true, "magnon_bandwidth_meV": 3.4, "fastest_magnon_speed_km_per_s": 2.4, "slowest_magnon_speed_km_per_s": 0.46, "mean_spins_with_what_they_induce_μB": {"W": 2.0}, "chief_couplings": [{"pair": "W–W", "distance_Å": 7.37, "neighbours": 2, "spins": "parallel", "J_meV": -0.29}, {"pair": "W–W", "distance_Å": 7.37, "neighbours": 2, "spins": "parallel", "J_meV": 0.23}, {"pair": "W–W", "distance_Å": 7.4, "neighbours": 4, "spins": "opposed", "J_meV": -0.54}, {"pair": "W–W", "distance_Å": 7.43, "neighbours": 4, "spins": "opposed", "J_meV": -0.04}, {"pair": "W–W", "distance_Å": 10.43, "neighbours": 4, "spins": "parallel", "J_meV": 0.02}, {"pair": "W–W", "distance_Å": 10.55, "neighbours": 2, "spins": "parallel", "J_meV": 0.02}]}, "structure": {"cell": {"a": 12.842, "b": 7.371, "c": 7.375, "beta": 124.73}, "sites": [["Rb", "4i", 0.2499, 0, 0.7493], ["W", "2a", 0, 0, 0], ["Br", "4i", 0.2426, 0, 0.2425], ["Br", "8j", 0.0002, 0.2444, 0.7558]], "relaxed_in": "r²SCAN+U+rVV10 (U = 3 eV on W)", "starting_structure": "a measured one from the Crystallography Open Database"}, "ground_state": {"method": "r²SCAN+U+rVV10", "program": "dft", "energy_above_hull_meV_per_atom": 0, "magnetic_order": "antiferromagnetic"}, "notes_on_the_results": {"notes": ["They are fitted to E = −Σ J e·e over pairs of unit vectors, so a positive J favours parallel spins. There are 5 couplings, out to 10.6 Å, which take in those of longer bonds. The fit misses the energies by 0.01 meV per spin, where those energies span 2.8 meV per spin.", "All of one atom's couplings add up to: W +2.33 meV. In such a sum each counts as positive where it favours this order. In the model, parallel spins lie 2.3 meV per spin above this order, with the structure held.", "In the model this order is stable against every small turn, so no spiral, canting or other order lies lower.", "The remaining notes are on the crystal's structure and ground state.", "The crystal's structure is within 0.1 Å of space group Fm-3m.", "The crystal's relaxation began in space group Fm-3m with 9 atoms in the primitive cell, and didn't keep that symmetry.", "The gap in r²SCAN+U+rVV10 may be too narrow, but a U on Mo or W can also open a gap in a crystal that is really a metal."]}, "run_times": {"this_property": ["r²SCAN+U+rVV10 single point, 13 runs (spin-polarised): from 13 s (18 atoms, 60 k-points) to 3.5 min (36 atoms, 32 k-points) on 16 vCPUs (Intel Xeon), summing to 16 min.", "UppASD, classical Heisenberg Monte Carlo temperature scan with the model's ground state and spin waves (2 spins and 18 couplings per cell, supercells of some thousands of spins): 20 s on 16 vCPUs (AMD EPYC).", "Together these used 4.3 vCPU-hours."]}}